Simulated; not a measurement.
{"formula": "Sr2Pd3ZnSb4", "space_group": "P-4m2", "property": "orbital make-up of the electronic states", "method": {"name": "r²SCAN, with Löwdin's projections of the states", "program": "our DFT code", "known_error": "In our tests on 61 crystals, our DFT code and VASP agreed within 0.05 eV on a centre and 1 point on a share nine times in ten, but another choice of orbitals often changes a share by 10 to 60% of itself, and typically moves a centre by 0.1 eV, or by 0.3 for an early metal's d and 0.7 for a metal's p."}, "notes": ["Our DFT code projects the states on free atoms' orbitals, made orthogonal by Löwdin's method, and our own script averages over energy, so counts and shares are approximate.", "A shell's centre is the mean energy of the middle 80% of its filled states, over all its element's atoms, and its marks are the means around their 10% and 90% points. Its count includes its share of the bonds, so a formally empty shell has one too.", "In our tests against measurement (in arXiv:1505.05245 and arXiv:2007.11150), r²SCAN put the d states of Zn and Cd 1.6 to 3.2 eV too high.", "Energies are from the Fermi level, and states are counted down to −12 eV, or −17 for Zn 3d, Sb 5s and Sb 5p. A shell may have gaps between its marks, so its centre is a mean and needn't be a level. Weight in a distant band can pull a mark far out, and the centre too.", "Densities of states are of both spins, and are converged to about 5%, except beside narrow peaks and in dips. Those at the Fermi level are averaged over about 0.1 eV, so beside a steep edge they take in its tail.", "The rest of the states lies in shells that aren't named, such as most elements' outer s, or in no orbital, as between the atoms. Most metals' empty p shells aren't projected on, so their neighbours' counts and shares take in part of that weight.", "The empty d shell of Sr is projected on for the shares, and not for the counts.", "The d shell of Sr is wide enough to take in part of the neighbours' states, so its weight at the Fermi level can be too high.", "These states are calculated without spin–orbit coupling, which would split Sb 5p."], "values": {"filled_shells": {"Pd 4d": {"electrons_per_atom": 9.4, "centre_eV": -3.32, "lower_mark_eV": -4.8, "upper_mark_eV": -1.6}, "Zn 3d": {"electrons_per_atom": 10.0, "centre_eV": -7.84, "lower_mark_eV": -7.9, "upper_mark_eV": -7.7}, "Sb 5s": {"electrons_per_atom": 1.7, "centre_eV": -9.7, "lower_mark_eV": -11.3, "upper_mark_eV": -3.6}, "Sb 5p": {"electrons_per_atom": 3.9, "centre_eV": -3.31, "lower_mark_eV": -5.9, "upper_mark_eV": -0.7}}, "states_at_the_fermi_level_per_eV_per_atom": 0.32, "mean_states_per_eV_per_atom_in_ranges_from_the_fermi_level": {"−1.5 to 0 eV": 0.48, "−0.3 to 0 eV": 0.33, "0 to 0.3 eV": 0.36, "0 to 1.5 eV": 0.27}, "shares_at_the_fermi_level_percent": {"Sb 5p": 49, "Pd 4d": 25, "Sr 4d": 13, "Sb 5s": 5, "the rest": 8}, "states_at_the_fermi_level_per_eV_per_atom_of_its_element": {"Sr 4d": 0.2, "Pd 4d": 0.27, "Zn 3d": 0.009, "Sb 5s": 0.037, "Sb 5p": 0.39}}, "structure": {"cell": {"a": 4.612, "c": 11.13}, "sites": [["Sr", "2g", 0, 0.5, 0.2479], ["Pd", "1a", 0, 0, 0], ["Pd", "2g", 0, 0.5, 0.6279], ["Zn", "1b", 0.5, 0.5, 0], ["Sb", "1c", 0.5, 0.5, 0.5], ["Sb", "1d", 0, 0, 0.5], ["Sb", "2g", 0, 0.5, 0.866]], "relaxed_in": "r²SCAN", "starting_structure": "a calculated one from the Alexandria database"}, "ground_state": {"method": "r²SCAN", "program": "our DFT code", "energy_above_hull_meV_per_atom": 22, "magnetic_order": "none"}, "notes_on_the_results": {"notes": ["Within 1.5 eV of the Fermi level the density of states, per eV and atom and averaged over about 0.1 eV, is highest (0.69) at −1.40 eV. Within 1.5 eV of the Fermi level it is lowest (0.17) at +1.15 eV."]}, "run_times": {"this_property": ["Our DFT code, r²SCAN single point with density of states, 2 runs (10 atoms, 256 k-points, 1,176-point k-mesh for the density of states): 37 to 47 s each on 16 vCPUs (AMD EPYC).", "Of these, the runs added for the analysis of the shells (methods run: r²SCAN) used 13 vCPU-minutes.", "Of these, the runs added for the analysis of the Fermi level (methods run: r²SCAN) used 9.9 vCPU-minutes.", "A calculation may also rest on runs that weren't added for it."]}}